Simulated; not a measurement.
{"title": "Selective deposition: GaCl₃ [gallium trichloride] on a layer of the inhibitor SiMe₃(NMe₂) [(dimethylamino)trimethylsilane] on amorphous HfO₂ with 6.7 OH per nm²", "layer": {"each_molecule_binds_by": "SiMe₃(NMe₂) + H* → SiC₃H₉* + C₂H₇N", "note": "The layer is taken as given here, whether or not it would form and last at a process's temperature."}, "notation": "A star marks what is bound to the surface, and an inhibitor's group is written as its formula in square brackets.", "series": [{"series": "Selective deposition: GaCl₃ [gallium trichloride] on a layer of SiMe₃(NMe₂) [(dimethylamino)trimethylsilane] on each surface", "what_changes": "the surface"}, {"series": "Selective deposition: each precursor on a layer of SiMe₃(NMe₂) [(dimethylamino)trimethylsilane] on amorphous HfO₂ with 6.7 OH per nm²", "what_changes": "the precursor"}, {"series": "Selective deposition: GaCl₃ [gallium trichloride] on a layer of each inhibitor on amorphous HfO₂ with 6.7 OH per nm²", "what_changes": "the inhibitor"}], "method": {"slab": "The slab was cut from a glass that the learned potential PET-MAD-S 1.6 quenched from the melt, and that r²SCAN+rVV10 relaxed to zero stress. Its lower part is held, and carries three split water molecules. That potential placed the water, and annealed the slab, and r²SCAN+rVV10 then chose among several forms. Learned potentials proposed the layer's packing. For this record DFT relaxed all but the 49 held atoms of the slab's 141 (Hf₂₈Si₃C₉H₃₈O₆₃), in a periodic cell of 11.05 by 10.82 Å at 92° (1.19 nm²) that is 32.5 Å high. Those atoms and that height are the full layer's.", "dft": "Plane-wave PAW DFT, with a cutoff of 540 eV (around which the plane waves fade out), the Γ point alone, Gaussian smearing of 0.01 eV and a dipole correction. Each gas is one molecule in a box, at the same cutoff. Structures were converged on r²SCAN+rVV10's own forces, to 0.05 eV/Å, or at worst 0.1, unless a doubt says otherwise, by our optimiser, in which a learned potential only chooses the next point. Each energy is then a single point with a search for lower electronic states, magnetic ones included. The values in HSE06-D3(BJ), optB88-vdW, rev-vdW-DF2 and ωB97M-V are such single points on r²SCAN+rVV10's structures, and not those methods' own minima or saddles.", "search": "The structures were proposed by the potential PET-MAD (PET-MAD-S 1.6, learned from r²SCAN without spin), with D3(BJ) added. For binding, the whole precursor was dropped on the layer from up to 32 starts, and the lowest were briefly annealed with the layer. A reaction's own start counts as bound too, unless the potential's way in to it has a hump that would hinder it. A lower start behind such a hump is noted, or listed as a reaction if it binds by over 1.8 eV. Each search's energies count from the lowest, in DFT, of a few forms of the layer alone, among them any lower one that it had itself made. These reactions were searched, unless a note says otherwise: the sort that is fastest on the clean face and up to two others, at the roomiest places that the layer leaves, and the likeliest of a few sorts of attack on the inhibitor. For each, the precursor was lowered into the layer from up to 32 starts, held with its bonds half made, and annealed. The lowest structures were climbed to saddles, or scanned along those bonds. Where the top was low, the precursor was also drawn back out by stages, to look for a higher point on its way in. DFT then converged the best path's top and its products, but didn't follow the path between them. A saddle has a negative curvature in DFT along the reacting bonds, and may have soft unstable motions besides. Where none was reached, the top is a structure that springs held, without the springs' energy, which can lie above or below the true saddle. Where the way in has a top too, the values are for the one whose free energy at 500 K is estimated to be higher, and each rate takes whichever is higher by its own method and temperature. A second learned potential also annealed some of the best structures, and its structure is used where DFT found that clearly lower. A lower pose or path, or another reaction altogether, may exist.", "states": "All of these are r²SCAN+rVV10's, unless a key names another method. An atom's number is its place in the cell, and a bonded neighbour is any atom within about 1.3 times the sum of the covalent radii, which at a saddle can be a mere contact. Energies count from the surface before the step, with any arriving gas far away. A slab's gap and edges are those of the whole thin slab at its k-points, surface states and underside included, so they aren't the material's own. The dipole is the whole cell's, and is positive where its positive end is on top. The room above a site is the mean distance to the inhibitors' nearest heavy atom from points 1.5, 3 and 4.5 Å above it, each counted up to 6 Å. Positions are those of the precursor and the atoms that hold it, with the vacuum along +z.", "rates": "Rates are by transition-state theory, from each named method's energies on r²SCAN+rVV10's structures, with a value for each temperature. The spread is the range of the methods' logarithms. rev-vdW-DF2 and optB88-vdW are close kin, so their agreement shows little. Gases are ideal, with their translation, rigid rotation, symmetry number and spin. Vibrations from the clean face are r²SCAN+rVV10's harmonic ones for the same sort of state without the inhibitor, so they leave out any entropy that crowding takes. Estimated vibrations come from a rule of ours, which turns a gas's rigid motions into soft vibrations and is fitted to calculated ones, so their prefactors are only typical ones. On 919 calculated states, most of them outside that fit, it misses the free energy's thermal part by 12% on average (about 13-fold in a rate at 280 °C), and by far more with bulky ligands, so it's shifted to match a like calculated state where there is one. Every site is taken to cover 0.2 nm², to match the calculated one, to ignore its neighbours and to trap each molecule that strikes it while it's empty. Desorption follows from that by detailed balance. “At once” marks a constant over kT/h, about 10¹³ s⁻¹, where this theory fails and no spread is given. A reaction's rate is how fast an unreacted site is converted for good, if that were its only reaction. A product can fall back until its by-product leaves, or until a further step uses it up, which is assumed to take a second. Only the time that a site spends unreacted is counted, so a rate can exceed that step's. The rate includes the wait for a molecule, so it can't exceed the collisions, and methods that all reach that limit may still differ on the barrier. Tunnelling, other conformers and a weakly bound molecule's free gliding are left out, so the spread isn't the whole error. These are single steps on an ideal face, and not rates of growth."}, "known_errors": ["This method's transition states missed our check against measurements: r²SCAN+rVV10 put 18 of 19, mostly of small molecules on silicon and metals, lower against the gas than experiments do, and was off by 0.38 eV on average (76% of their mean size, or 3.7 decades in a rate at 250 °C), and rev-vdW-DF2 by 0.30 eV (59%). A second check judged r²SCAN+rVV10's mean errors by pass marks that we fixed beforehand. Its measurements are mostly of small molecules, and its desorptions mostly of weakly bound ones, near 200 K. The 55 free-energy barriers to desorption from metals were 22% off, mostly too high, which passes, but is no better than guessing one value for all (rev-vdW-DF2 was 30% off, mostly too low, and misses). Without Au and Ag r²SCAN+rVV10's error is 32%, which would miss. The 31 on bare oxides and graphite were 18% off, which passes (rev-vdW-DF2 was 29% off, and misses). The 20 prefactors of desorption were 1.5 decades off, mostly too high, which only just passes, but is no better than guessing one value for all. The 16 free-energy barriers to a first reaction on metals were 26% off, mostly too low, which misses (rev-vdW-DF2 was 26% off, mostly too low, and misses). The 14 free-energy barriers to a layer's decomposition on metals were 51% off, mostly too high, which misses, and is no better than guessing one value for all (rev-vdW-DF2 was 50% off, and misses). The worst was four times too high, in a perfect layer that left its fragments no free site, and 3 more layers gave no value. The 10 chances that a precursor reacts at a collision were 4.2 decades off, too high in 8, which misses, and is no better than guessing one value for all (rev-vdW-DF2 was 4.0 decades off, too high in 8, and misses). About half of those references are our estimates from the dose that saturates a face, whereas the calculation is for its best site. The 12 chances that H₂ or CH₄ reacts at a collision with a metal were 1.6 decades off, too high in 12, which passes (rev-vdW-DF2 was 1.0 decades off, too high in 10, and passes). The 43 full layers' densities were 27% off, which misses. On metals the outcome was right for 42 of 43 molecules that react on heating, and 18 of 27 that leave whole, which misses. Another 5 of its slowest cases hadn't ended. No rate was checked for a precursor of Mo, Ru or Hf, on a native oxide, or for any precursor on a layer.", "The layer is one packing in a small periodic cell, on an ideal slab, and a missing molecule repeats in every cell. A real layer has a range of gaps, and boundaries and dirt, and can spread aside to make room. A co-reactant can also change it, as by hydrolysing a silane's remaining ligands. So these numbers don't say whether a real film grows. No barrier in a layer has been checked against a measurement.", "Forty cases on layers were searched again, from another seed and with twice the effort. In r²SCAN+rVV10, 76 bound states moved by 0.06 eV on average (5% of the binding), and three were lower by 0.2 to 0.9 eV. 126 reactions' tops moved by 0.15 eV (13% of their mean distance from the gas's level): 12 were lower by 0.2 to 1.3 eV, and 14 higher by 0.2 to 1.0. So the fastest rate at 250 °C moved over a hundredfold on 17 of 75 faces. Both searches share their potentials and their rules for sites, and can miss the same path.", "Outside the rates, energies are electronic ones, extrapolated to no smearing, with no zero-point, thermal or entropy terms and no spin–orbit coupling. They hold for this slab and coverage, and the slab's size wasn't varied for this case.", "These are calculated steps on ideal slabs, and no forecast of whether or where a film grows, even where the methods agree. A rule that we built on such steps called 22 of 50 published cases of selective deposition rightly (44%), where always saying “no selectivity” gets 25."], "doubts": ["This is one patch of 1.2 nm² of one glass, whose sites differ from each other and from other patches'."], "on_the_full_layer": {"the_layer_alone": {"room_above_the_roomiest_site_Å": 3.7, "gap_eV": {"r²SCAN+rVV10": 4.37, "HSE06-D3(BJ)": 5.39}, "band_edges_from_the_vacuum_eV": {"r²SCAN+rVV10": {"highest_filled": -5.53, "lowest_empty": -1.16}, "HSE06-D3(BJ)": {"highest_filled": -6.22, "lowest_empty": -0.83}}, "dipole_e_Å": 0.61}, "binding": {"value": {"quantity": "adsorption energy of the whole precursor, which is negative where it binds", "eV": {"r²SCAN+rVV10": -1.94, "HSE06-D3(BJ)": -2.07, "optB88-vdW": -1.82, "rev-vdW-DF2": -1.55, "ωB97M-V": -2.09}, "agreement": "The slab's 5 methods with dispersion agree on the sign, and span 0.54 eV, or 28% of r²SCAN+rVV10's value."}, "held_by": "bonding of its Ga to the face's O and bonding of its Cl to the face's Hf", "shortest_distances_Å": {"its Cl to the face's Hf": 3.01, "its Ga to the face's O": 1.89}, "height_of_its_Ga_above_the_undisturbed_layer's_highest_heavy_atom_Å": -2.9, "bader_charge_of_the_bound_molecule_e": -0.13}, "reactions": [{"sort": "exchange of its Cl with the face's O–H", "equation": "O–H* + GaCl₃ → O–GaCl₂* + HCl"}, {"sort": "an attack across the Si–O bond that anchors the inhibitor", "equation": "O–[C₃H₉Si]* + GaCl₃ → O–GaCl₂* + [C₃H₉Si]Cl", "outcome": "DFT converged a saddle, which in the learned potential leads from the whole precursor to the products. On the way in between the inhibitors, the potential found no hump that lay above both its own top of the reaction and a level 1.1 eV under the gas.", "values": [{"quantity": "energy of the saddle, from the layer and the gas apart", "eV": {"r²SCAN+rVV10": -0.01, "HSE06-D3(BJ)": -0.04, "optB88-vdW": 0.05, "rev-vdW-DF2": 0.24, "ωB97M-V": -0.08}, "agreement": "The slab's 5 methods with dispersion disagree on the sign, and span 0.32 eV."}, {"quantity": "barrier, from the bound precursor to the saddle", "eV": {"r²SCAN+rVV10": 1.92, "HSE06-D3(BJ)": 2.03, "optB88-vdW": 1.87, "rev-vdW-DF2": 1.79, "ωB97M-V": 2.01}, "agreement": "The slab's 5 methods with dispersion span 0.24 eV, or 12% of r²SCAN+rVV10's value."}, {"quantity": "reaction energy with all the products on the surface, from the layer and the gas apart", "eV": {"r²SCAN+rVV10": -1.48, "HSE06-D3(BJ)": -1.54, "optB88-vdW": -1.35, "rev-vdW-DF2": -1.19, "ωB97M-V": -1.5}, "agreement": "The slab's 5 methods with dispersion agree on the sign, and span 0.35 eV, or 24% of r²SCAN+rVV10's value."}, {"quantity": "reaction energy with its last product in the gas, from the layer and the gas apart", "eV": {"r²SCAN+rVV10": -1.11, "HSE06-D3(BJ)": -1.1, "optB88-vdW": -0.88, "rev-vdW-DF2": -0.88, "ωB97M-V": -1.08}, "agreement": "The slab's 5 methods with dispersion agree on the sign, and span 0.23 eV, or 21% of r²SCAN+rVV10's value."}], "states": [{"state": "the reaction's top", "energy_eV": -0.01, "lengths_Å": {"Si129–Cl143": 2.31, "Ga142–O102": 1.87, "Si129–O102": 2.28, "Ga142–Cl143": 2.57}, "height_of_its_Ga_above_the_undisturbed_layer's_highest_heavy_atom_Å": -2.4, "bonded_neighbours_Å": {"O102": "Ga142 1.87, Hf55 2.06, Si129 2.28", "Si129": "C134 1.87, C130 1.88, C138 1.89, O102 2.28, Cl143 2.31", "Ga142": "O102 1.87, O99 1.98, Cl145 2.19, Cl144 2.23, Cl143 2.57", "Cl143": "Si129 2.31, Ga142 2.57"}, "bader_charges_e": {"O102": -1.33, "Si129": 2.88, "Ga142": 1.8, "Cl143": -0.73}, "gap_eV": {"r²SCAN+rVV10": 4.33, "HSE06-D3(BJ)": 5.44}, "dipole_e_Å": 0.07}, {"state": "the products on the surface", "energy_eV": -1.48, "lengths_Å": {"Si129–Cl143": 2.09, "Ga142–O102": 1.78, "Si129–O102": 4.15, "Ga142–Cl143": 3.58}, "height_of_its_Ga_above_the_undisturbed_layer's_highest_heavy_atom_Å": -2.5, "bonded_neighbours_Å": {"O102": "Ga142 1.78, Hf55 1.95", "Si129": "C134 1.86, C138 1.86, C130 1.86, Cl143 2.09", "Ga142": "O102 1.78, O99 1.92, Cl145 2.16, Cl144 2.21", "Cl143": "Si129 2.09"}, "bader_charges_e": {"O102": -1.27, "Si129": 2.95, "Ga142": 1.82, "Cl143": -0.8}, "gap_eV": {"r²SCAN+rVV10": 4.3, "HSE06-D3(BJ)": 5.41}, "dipole_e_Å": 0.24}, {"state": "the surface without what leaves", "energy_eV": -1.11, "lengths_Å": {"Ga142–O102": 1.78}, "height_of_its_Ga_above_the_undisturbed_layer's_highest_heavy_atom_Å": -2.5, "bonded_neighbours_Å": {"O102": "Ga142 1.78, Hf55 1.95", "Ga142": "O102 1.78, O99 1.91, Cl145 2.15, Cl144 2.22"}, "bader_charges_e": {"O102": -1.28, "Ga142": 1.82}, "gap_eV": {"r²SCAN+rVV10": 4.3, "HSE06-D3(BJ)": 5.41}, "dipole_e_Å": 0.02}]}], "not_searched": ["The clean face's reaction GaCl₃ → GaCl₂* + Cl* wasn't searched here."], "rates": {"celsius": [150, 250, 350], "gas_pressure_Pa": 10, "log10_collisions_with_a_site_per_second": [4.3, 4.2, 4.2], "the_whole_molecule": {"vibrations": "estimated", "entropy_of_adsorption_J_per_mol_K_at_250_C_and_1_bar": -181, "desorption": {"log10_prefactor_per_second_at_250_C": 17.5, "arrhenius_activation_energy_eV_at_250_C": {"r²SCAN+rVV10": 1.94, "rev-vdW-DF2": 1.55, "optB88-vdW": 1.82, "HSE06-D3(BJ)": 2.07, "ωB97M-V": 2.09}, "log10_rate_constant_per_second": {"r²SCAN+rVV10": [-5.6, -1.2, 1.8], "rev-vdW-DF2": [-1.0, 2.6, 4.9], "optB88-vdW": [-4.2, 0.0, 2.8], "HSE06-D3(BJ)": [-7.2, -2.5, 0.7], "ωB97M-V": [-7.4, -2.7, 0.6], "spread": [6.4, 5.3, 4.3]}}, "log10_share_of_sites_taken_if_it_did_not_react": {"r²SCAN+rVV10": [0.0, 0.0, 0.0], "rev-vdW-DF2": [0.0, 0.0, -0.8], "optB88-vdW": [0.0, 0.0, 0.0], "HSE06-D3(BJ)": [0.0, 0.0, 0.0], "ωB97M-V": [0.0, 0.0, 0.0], "spread": [0.0, 0.0, 0.8]}}, "reactions": [{"equation": "O–H* + GaCl₃ → O–GaCl₂* + HCl"}, {"equation": "O–[C₃H₉Si]* + GaCl₃ → O–GaCl₂* + [C₃H₉Si]Cl, where the inhibitor's group is in square brackets", "vibrations": "estimated", "over_its_transition_state_from_the_bound_molecule": {"log10_prefactor_per_second_at_250_C": 13.1, "log10_rate_constant_per_second": {"r²SCAN+rVV10": [-10.4, -5.9, -2.8], "rev-vdW-DF2": [-8.8, -4.6, -1.8], "optB88-vdW": [-9.7, -5.3, -2.4], "HSE06-D3(BJ)": [-11.6, -6.9, -3.7], "ωB97M-V": [-11.3, -6.7, -3.5], "spread": [2.8, 2.3, 1.9]}}, "log10_rate_per_site_per_second_if_it_were_the_only_reaction": {"r²SCAN+rVV10": [-10.4, -5.9, -2.8], "rev-vdW-DF2": [-8.8, -4.6, -2.6], "optB88-vdW": [-9.7, -5.3, -2.4], "HSE06-D3(BJ)": [-11.6, -6.9, -3.7], "ωB97M-V": [-11.3, -6.7, -3.5], "spread": [2.8, 2.3, 1.3]}}]}}, "on_the_layer_with_one_molecule_missing": {"the_layer_alone": {"room_above_the_roomiest_site_Å": 4.4, "gap_eV": {"r²SCAN+rVV10": 4.34, "HSE06-D3(BJ)": 5.35}, "band_edges_from_the_vacuum_eV": {"r²SCAN+rVV10": {"highest_filled": -5.64, "lowest_empty": -1.3}, "HSE06-D3(BJ)": {"highest_filled": -6.33, "lowest_empty": -0.98}}, "dipole_e_Å": 0.53}, "binding": {"value": {"quantity": "adsorption energy of the whole precursor, which is negative where it binds", "eV": {"r²SCAN+rVV10": -2.01, "HSE06-D3(BJ)": -2.15, "optB88-vdW": -1.87, "rev-vdW-DF2": -1.67, "ωB97M-V": -2.04}, "agreement": "The slab's 5 methods with dispersion agree on the sign, and span 0.48 eV, or 24% of r²SCAN+rVV10's value."}, "held_by": "bonding of its Ga to the face's O and hydrogen bonding of its Cl to the face's H", "shortest_distances_Å": {"its Cl to the face's H": 2.24, "its Ga to the face's O": 1.88}, "height_of_its_Ga_above_the_undisturbed_layer's_highest_heavy_atom_Å": -2.0, "bader_charge_of_the_bound_molecule_e": -0.12}, "reactions": [{"sort": "exchange of its Cl with the face's O–H", "equation": "O–H* + GaCl₃ → O–GaCl₂* + HCl"}, {"sort": "an attack across the Si–O bond that anchors the inhibitor", "equation": "O–[C₃H₉Si]* + GaCl₃ → O–GaCl₂* + [C₃H₉Si]Cl", "outcome": "DFT converged a saddle, which in the learned potential leads from the whole precursor to the products. On the way in between the inhibitors, the potential found no hump that lay above both its own top of the reaction and a level 1.1 eV under the gas.", "values": [{"quantity": "energy of the saddle, from the layer and the gas apart", "eV": {"r²SCAN+rVV10": 0.28, "HSE06-D3(BJ)": 0.25, "optB88-vdW": 0.31, "rev-vdW-DF2": 0.49, "ωB97M-V": 0.29}, "agreement": "The slab's 5 methods with dispersion agree on the sign, and span 0.24 eV, or 86% of r²SCAN+rVV10's value."}, {"quantity": "barrier, from the bound precursor to the saddle", "eV": {"r²SCAN+rVV10": 2.29, "HSE06-D3(BJ)": 2.4, "optB88-vdW": 2.17, "rev-vdW-DF2": 2.16, "ωB97M-V": 2.32}, "agreement": "The slab's 5 methods with dispersion span 0.24 eV, or 10% of r²SCAN+rVV10's value."}, {"quantity": "reaction energy with all the products on the surface, from the layer and the gas apart", "eV": {"r²SCAN+rVV10": -0.52, "HSE06-D3(BJ)": -0.55, "optB88-vdW": -0.53, "rev-vdW-DF2": -0.35, "ωB97M-V": -0.47}, "agreement": "The slab's 5 methods with dispersion agree on the sign, and span 0.20 eV, or 38% of r²SCAN+rVV10's value."}, {"quantity": "reaction energy with its last product in the gas, from the layer and the gas apart", "eV": {"r²SCAN+rVV10": 0.04, "HSE06-D3(BJ)": 0.07, "optB88-vdW": 0.19, "rev-vdW-DF2": 0.16, "ωB97M-V": 0.12}, "agreement": "The slab's 5 methods with dispersion agree on the sign, and span 0.15 eV, about a value near zero."}], "states": [{"state": "the reaction's top", "energy_eV": 0.28, "lengths_Å": {"Si117–Cl131": 2.43, "Ga130–O102": 1.85, "Si117–O102": 2.09, "Ga130–Cl131": 2.25}, "height_of_its_Ga_above_the_undisturbed_layer's_highest_heavy_atom_Å": -1.4, "bonded_neighbours_Å": {"O102": "Ga130 1.85, Si117 2.09, Hf55 2.13", "Si117": "C118 1.86, C126 1.87, C122 1.89, O102 2.09, Cl131 2.43", "Ga130": "O102 1.85, Cl133 2.14, Cl132 2.17, Cl131 2.25", "Cl131": "Ga130 2.25, Si117 2.43"}, "bader_charges_e": {"O102": -1.39, "Si117": 2.9, "Ga130": 1.73, "Cl131": -0.65}, "gap_eV": {"r²SCAN+rVV10": 4.35, "HSE06-D3(BJ)": 5.36}, "dipole_e_Å": 0.21}, {"state": "the products on the surface", "energy_eV": -0.52, "lengths_Å": {"Si117–Cl131": 2.16, "Ga130–O102": 1.76, "Si117–O102": 3.63, "Ga130–Cl131": 2.47}, "height_of_its_Ga_above_the_undisturbed_layer's_highest_heavy_atom_Å": -1.3, "bonded_neighbours_Å": {"O102": "Ga130 1.76, Hf55 2.02", "Si117": "C126 1.85, C118 1.85, C122 1.85, Cl131 2.16", "Ga130": "O102 1.76, Cl133 2.15, Cl132 2.17, Cl131 2.47", "Cl131": "Si117 2.16, Ga130 2.47"}, "bader_charges_e": {"O102": -1.29, "Si117": 2.93, "Ga130": 1.73, "Cl131": -0.73}, "gap_eV": {"r²SCAN+rVV10": 4.01, "HSE06-D3(BJ)": 4.93}, "dipole_e_Å": 0.7}, {"state": "the surface without what leaves", "energy_eV": 0.04, "lengths_Å": {"Ga130–O102": 1.79}, "height_of_its_Ga_above_the_undisturbed_layer's_highest_heavy_atom_Å": -1.8, "bonded_neighbours_Å": {"O102": "Ga130 1.79, Hf55 1.99", "Ga130": "O102 1.79, O72 2.05, Cl133 2.13, Cl132 2.19"}, "bader_charges_e": {"O102": -1.28, "Ga130": 1.77}, "gap_eV": {"r²SCAN+rVV10": 4.32, "HSE06-D3(BJ)": 5.41}, "dipole_e_Å": -0.07}]}], "not_searched": ["The clean face's reaction GaCl₃ → GaCl₂* + Cl* wasn't searched here."], "rates": {"celsius": [150, 250, 350], "gas_pressure_Pa": 10, "log10_collisions_with_a_site_per_second": [4.3, 4.2, 4.2], "the_whole_molecule": {"vibrations": "estimated", "entropy_of_adsorption_J_per_mol_K_at_250_C_and_1_bar": -181, "desorption": {"log10_prefactor_per_second_at_250_C": 17.5, "arrhenius_activation_energy_eV_at_250_C": {"r²SCAN+rVV10": 2.02, "rev-vdW-DF2": 1.67, "optB88-vdW": 1.87, "HSE06-D3(BJ)": 2.15, "ωB97M-V": 2.04}, "log10_rate_constant_per_second": {"r²SCAN+rVV10": [-6.5, -1.9, 1.2], "rev-vdW-DF2": [-2.4, 1.4, 4.0], "optB88-vdW": [-4.8, -0.5, 2.4], "HSE06-D3(BJ)": [-8.1, -3.2, 0.1], "ωB97M-V": [-6.8, -2.2, 1.0], "spread": [5.7, 4.6, 3.9]}}, "log10_share_of_sites_taken_if_it_did_not_react": {"r²SCAN+rVV10": [0.0, 0.0, 0.0], "rev-vdW-DF2": [0.0, 0.0, -0.2], "optB88-vdW": [0.0, 0.0, 0.0], "HSE06-D3(BJ)": [0.0, 0.0, 0.0], "ωB97M-V": [0.0, 0.0, 0.0], "spread": [0.0, 0.0, 0.2]}}, "reactions": [{"equation": "O–H* + GaCl₃ → O–GaCl₂* + HCl"}, {"equation": "O–[C₃H₉Si]* + GaCl₃ → O–GaCl₂* + [C₃H₉Si]Cl, where the inhibitor's group is in square brackets", "vibrations": "estimated", "over_its_transition_state_from_the_bound_molecule": {"log10_prefactor_per_second_at_250_C": 13.1, "log10_rate_constant_per_second": {"r²SCAN+rVV10": [-14.7, -9.4, -5.8], "rev-vdW-DF2": [-13.1, -8.1, -4.7], "optB88-vdW": [-13.3, -8.3, -4.8], "HSE06-D3(BJ)": [-16.0, -10.4, -6.7], "ωB97M-V": [-15.1, -9.7, -6.0], "spread": [2.9, 2.3, 2.0]}}, "log10_rate_per_site_per_second_if_it_were_the_only_reaction": {"r²SCAN+rVV10": [-14.7, -9.4, -5.8], "rev-vdW-DF2": [-13.1, -8.1, -4.9], "optB88-vdW": [-13.3, -8.3, -4.8], "HSE06-D3(BJ)": [-16.0, -10.4, -6.7], "ωB97M-V": [-15.1, -9.7, -6.0], "spread": [2.9, 2.3, 1.9]}}]}}, "run_times": ["annealing of the layer with the learned potential PET-MAD and D3(BJ), 2 runs (129 to 141 atoms): 707 to 1,006 s each on 16 vCPUs (AMD EPYC).", "search for the precursor's poses on the layer with the learned potential PET-MAD and D3(BJ), 2 runs (133 to 145 atoms): 488 to 877 s each on 16 vCPUs (AMD EPYC, Intel Xeon).", "search for the precursor's reaction in the layer with the learned potential PET-MAD and D3(BJ), 4 runs (133 to 145 atoms): 2,144 to 2,264 s each on 16 vCPUs (AMD EPYC, Intel Xeon).", "r²SCAN+rVV10 relaxation of a molecule in the DFT code, with the learned potential PET-MAD choosing the steps, 4 runs (2 to 14 atoms): 15 to 43 s each on 8 vCPUs (AMD EPYC, Intel Xeon).", "r²SCAN+rVV10 single point of a molecule in the DFT code, with a search for lower electronic states, 4 runs (2 to 14 atoms): 16 to 42 s each on 8 vCPUs (AMD EPYC).", "r²SCAN+rVV10 relaxation, with the learned potential PET-MAD choosing the steps, 18 runs (119 to 145 atoms): 34 to 208 s each on 16 vCPUs (AMD EPYC, Intel Xeon).", "anneals by molecular dynamics, and relaxations with a learned potential, and not DFT, 6 runs (133 to 145 atoms): 40 to 142 s each on one shared H100.", "r²SCAN+rVV10 single point, with a search for lower electronic states, 17 runs (119 to 145 atoms): 110 to 422 s each on 16 vCPUs (AMD EPYC, Intel Xeon).", "r²SCAN+rVV10 held relaxation, with the learned potential PET-MAD choosing the steps, 2 runs (145 atoms): 81 to 238 s each on 16 vCPUs (AMD EPYC, Intel Xeon).", "r²SCAN+rVV10 search for a saddle in the DFT code, with the learned potential PET-MAD choosing the steps, 4 runs (133 to 145 atoms): 151 to 1,070 s each on 16 vCPUs (AMD EPYC, Intel Xeon).", "rev-vdW-DF2 single point, with a search for lower electronic states, 3 runs (129 to 141 atoms): 74 to 92 s each on 16 vCPUs (AMD EPYC, Intel Xeon).", "optB88-vdW single point, with a search for lower electronic states, 3 runs (129 to 141 atoms): 83 to 183 s each on 16 vCPUs (AMD EPYC, Intel Xeon).", "HSE06-D3(BJ) single point, with a search for lower electronic states (141 atoms): 21 s on one H100.", "ωB97M-V single point, with a search for lower electronic states, 2 runs (129 to 141 atoms): 46 to 47 s each on one H200.", "rev-vdW-DF2 single point of a molecule in the DFT code, with a search for lower electronic states, 4 runs (2 to 14 atoms): 15 to 77 s each on 8 vCPUs (AMD EPYC, Intel Xeon).", "optB88-vdW single point of a molecule in the DFT code, with a search for lower electronic states, 4 runs (2 to 14 atoms): 11 to 79 s each on 8 vCPUs (AMD EPYC, Intel Xeon).", "HSE06-D3(BJ) single point of a molecule in the DFT code, with a search for lower electronic states, 4 runs (2 to 14 atoms): 14 to 101 s each on 8 vCPUs (AMD EPYC, Intel Xeon).", "ωB97M-V single point of a molecule in the DFT code, with a search for lower electronic states, 4 runs (2 to 14 atoms): 35 to 222 s each on 8 vCPUs (AMD EPYC, Intel Xeon).", "rev-vdW-DF2 single points on 7 structures in the DFT code, with a search for lower electronic states, 2 runs (133 to 145 atoms): 404 to 668 s each on 16 vCPUs (AMD EPYC).", "optB88-vdW single points on 7 structures in the DFT code, with a search for lower electronic states, 2 runs (133 to 145 atoms): 452 to 966 s each on 16 vCPUs (AMD EPYC, Intel Xeon).", "HSE06-D3(BJ) single points on 7 structures in the DFT code, with a search for lower electronic states, 2 runs (133 to 145 atoms): 3,207 to 9,101 s each on 16 vCPUs (AMD EPYC, Intel Xeon).", "a run of the DFT code that needed more memory (131 atoms): 13,817 s on 16 vCPUs (AMD EPYC).", "ωB97M-V single points on 7 structures in the DFT code, with a search for lower electronic states (145 atoms): 8,627 s on 32 vCPUs (AMD EPYC).", "HSE06-D3(BJ) single point, with a search for lower electronic states (129 atoms): 438 s on 16 vCPUs (AMD EPYC).", "ωB97M-V single point, with a search for lower electronic states (129 atoms): 2,799 s on 16 vCPUs (Intel Xeon).", "HSE06-D3(BJ) single point, with a search for lower electronic states (129 atoms): 19 s on one H200.", "ωB97M-V single points on 7 structures in the DFT code, with a search for lower electronic states (133 atoms): 14,967 s on 16 vCPUs (AMD EPYC)."]}